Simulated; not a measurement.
{"formula": "Bi2AsS", "space_group": "R-3m", "property": "optical response and colour of a metal", "method": {"name": "r²SCAN+rVV10", "program": "dft", "known_error": "In our tests on 21 metals, its reflectance near 633 nm missed the measured one by 4 percentage points in the median, but by 19 to 28 in copper, TiN and AuAl₂, and in an earlier test by 38 in VN."}, "notes": ["The spectrum is that of independent particles, without local fields or spin–orbit coupling. The free electrons' damping isn't calculated, but taken as 0.1 eV. The transitions between bands are smeared by 0.1 eV, and their lifetimes, which would smooth peaks and dips, are left out.", "A reflectance is a flat surface's at normal incidence, and the colour is that of its mirror reflection in daylight. They and ε are means over polarisations. The film is free-standing and has that mean ε, and the sunlight is AM1.5G. The sphere is far smaller than the wavelength, and a value for a range is a mean over photon energy.", "The lowest plasmon is taken as the first energy at which ε₁ rises through zero with an ε₂ under 2, or under 5 if that zero is sharp. The strongest peak of energy loss can lie far higher."], "caution": "The crystal's structure or ground state is in some doubt; see the notes after the results.", "values": {"unscreened_plasma_energy_of_free_electrons_eV": 6.77, "least_unscreened_plasma_energy_over_polarisations_eV": 5.79, "polarisation_of_plasmon_and_onset": "along c", "lowest_plasmon_eV": 7.16, "interband_onset_eV": null, "reflectance_percent": {"450 nm": 81, "550 nm": 80, "633 nm": 77, "650 nm": 76}, "permittivity_at_633_nm": {"ε1": -28, "ε2": 54}, "interband_ε2": {"0.5 eV": 99, "0.75 eV": 39, "1 eV": 17, "1.25 eV": 22, "1.5 eV": 42, "2 eV": 49, "3 eV": 9.4, "5 eV": 2.2}, "plasmonic_quality_−ε1/ε2_at_633_nm": 0.52, "colour_CIELAB": {"L*": 91, "a*": -1, "b*": -1, "C*": 2}, "sunlight_absorbed_by_an_opaque_piece_percent": 25, "daylight_through_a_10_nm_film_percent": 8, "width_of_hyperbolic_range_eV": 0.0, "absorption_of_a_small_sphere_in_water_um2_per_um3": {"400 to 700 nm": 6.1, "700 to 1350 nm": 3.1}, "mean_interband_ε2_from_800_to_2500_nm": 37}, "structure": {"cell": {"a": 4.014, "c": 22.193}, "sites": [["Bi", "6c", 0, 0, 0.2511], ["As", "3a", 0, 0, 0], ["S", "3b", 0, 0, 0.5]], "relaxed_in": "r²SCAN+rVV10", "starting_structure": "a calculated one from the Alexandria database"}, "ground_state": {"method": "r²SCAN+rVV10", "program": "dft", "energy_above_hull_meV_per_atom": 130, "magnetic_order": "none"}, "notes_on_the_results": {"notes": ["The free electrons' plasma energy is 6.77 eV (5.8 across c and 8.4 along c). The plasmon is given for light polarised along c, where the crystal conducts best. That polarisation's ε₁ first rises through zero at 1.59 eV, but with an ε₂ of 35 that is too damped to count as a plasmon. The lowest zero that is sharp, or has little loss, is the plasmon at 7.16 eV. By axis, the lowest plasmons are: none under 8 eV (a zero at 1.08 eV is too damped) across c and 7.16 eV (a zero at 1.59 eV is too damped) along c.", "Up to 8 eV, the mean ε₂ of the transitions between bands has local peaks of 65 at 1.8 eV and 5.6 at 7.2 eV. For light polarised along c, the ε₂ of the transitions between bands is already over 1 at 0.3 eV, the lowest energy that is looked at, so no onset is given. A clear window, in which it stays under 1 just above the plasmon, is looked for only where the plasmon lies under 5 eV.", "Between 0.5 and 5 eV, a small sphere of it in water absorbs with its most prominent peak at 1.07 eV, where its cross-section for each volume is 3.8 μm² per μm³ and ε is −1.1 + 21i for the polarisation that absorbs most. By 5 eV that cross-section has risen further, to 204. The sphere's plasmon needs ε₁ near −3.5 and a small ε₂.", "From 6.21 eV to 7.48 eV, ε₁ is negative for one polarisation and positive for another, and that is the widest of several such stretches. But to count as hyperbolic it has to be larger in size than ε₂ in both, and no such range is 0.05 eV wide. Within that stretch it comes nearest at 6.91 eV, where ε is 1.8 + 2.9i across c and −0.74 + 1.3i along c.", "The remaining notes are on the crystal's structure and ground state.", "Started from a learned potential's guess instead, DFT relaxes the crystal into another form, with space group R-3m and 25.74 Å³ per atom, which is 7 meV per atom lower, and which the energy above the hull doesn't count."]}, "run_times": {"this_property": ["r²SCAN+rVV10 single point with independent-particle optics (4 atoms, 578 k-points, 30 empty bands): 27 min on 4 vCPUs (AMD EPYC)."]}}